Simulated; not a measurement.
{"material": "amorphous Ta₇₅Ba₁₃Ge₁₂ oxide", "family": "optical oxide films and glasses", "design": {"base": "Ta", "second": "Ba", "second_percent": 13, "third": "Ge", "third_percent": 12, "fourth": null, "fourth_percent": 0}, "nominal_atomic_percent": {"Ba": 4.01, "Ge": 3.7, "O": 69.18, "Ta": 23.11}, "method": "One cell of this glass, which learned potentials quenched from the melt and DFT then relaxed. One cell's values scatter about the glass's. Springs kept the hot anions from pairing. So fast a quench leaves more disorder than a real glass has, and the composition may really crystallise or unmix. VASP then calculated the cells in r²SCAN+rVV10 at one k-point, without spin. A learned potential proposes how the ions follow a strain or a field, and directions in which it slides are pinned. That can leave one cell's modulus a fifth too high. The moduli are Voigt's averages, an upper bound. Neighbours are counted within 1.32 times the cation's usual distance to its three nearest anions, and their means are over the cations. The mean bond length averages each kind of bond's median. The formation energy is from the elements' crystals and molecules, with no correction. The electrons' responses are plain r²SCAN's. The spectrum is of independent electrons on a finer mesh, with the empty bands raised by HSE06's shift. Tauc's line is fitted where α is 30,000 to 200,000 per cm, and no gap is given where it ends well below the cells' lowest transitions. The index is at 633 nm, from ε∞ in a finite field, with that spectrum's dispersion.", "check_against_measurements": {"summary": "Against measurements on dense films and bulk glasses of oxides and oxynitrides, this method's mean error, and its root-mean-square error in a change, were: density 1% low and 5% (45 cases); Young's modulus 18% low and 21% (29 cases); index 1% high and 3% (34 cases); dielectric constant κ 3% low and 37% (76 cases); Tauc gap 13% low and 23% (31 cases, and 1 with no value). Over amorphous materials of all sorts, they were 1% high and 2% for 50 bond lengths, and 1% high and 13% for 53 coordination numbers. No formation energy or thermal conductivity was compared.", "properties": {"density": {"bar": "met", "least_change_taken_as_resolved": "12%"}, "Young's modulus": {"bar": "missed, with an error in a change of 21% (23% among films), against a bar of 11% and 64% for predicting no change", "least_change_taken_as_resolved": "26%"}, "refractive index": {"bar": "missed, with an error in a change of 4.1% among films, against a bar of 3.5% and 19% for predicting no change", "least_change_taken_as_resolved": "7%"}, "dielectric constant κ": {"bar": "missed, with an error in a change of 37% (45% among films), against a bar of 15% and 90% for predicting no change", "least_change_taken_as_resolved": "57%"}, "Tauc gap": {"bar": "missed, with an error in a change of 23%, against a bar of 9% and 39% for predicting no change", "least_change_taken_as_resolved": "26%"}, "mean bond length": {"bar": "missed, with an error in a change of 2.7% among films, against a bar of 2% and 22% for predicting no change", "least_change_taken_as_resolved": "4%"}, "mean coordination number": {"bar": "missed, with an error in a change of 13% (15% among films), against a bar of 10% and 69% for predicting no change", "least_change_taken_as_resolved": "17%"}}}, "atoms_in_the_cell": {"Ba": 4, "Ge": 4, "O": 72, "Ta": 24}, "density_g_per_cm3": 7.256, "youngs_modulus_gpa": 86.193, "mean_coordination": 6.062, "mean_bond_length_angstrom": 2.141, "formation_energy_ev_per_atom": -2.94, "static_dielectric_constant": 16.966, "refractive_index": 2.048, "tauc_gap_ev": 4.747, "bulk_modulus_gpa": 66.887, "shear_modulus_gpa": 33.532, "electronic_dielectric_constant": 4.036, "hse06_gap_between_levels_at_gamma_ev": 4.632, "failures": [], "structure_from_the_learned_potential": {"cubic_cell_side_angstrom": 11.376, "positions_angstrom": {"Ba": [[9.256, 3.64, 0.654], [5.577, 8.324, 4.384], [0.38, 5.452, 5.259], [5.27, 0.781, 5.617]], "Ge": [[5.248, 9.814, 8.568], [8.41, 6.068, 3.772], [7.744, 0.382, 8.378], [5.092, 8.608, 11.147]], "O": [[6.696, 10.451, 7.743], [2.371, 4.077, 6.37], [3.875, 10.921, 8.778], [4.269, 0.735, 11.36], [4.257, 4.554, 4.276], [4.545, 9.006, 7.04], [2.848, 3.422, 9.949], [9.161, 4.444, 3.958], [3.407, 6.002, 8.98], [10.654, 8.224, 1.029], [0.253, 10.572, 1.412], [0.635, 0.622, 6.534], [2.394, 5.386, 0.678], [0.416, 8.605, 4.95], [2.417, 0.646, 1.772], [7.97, 3.318, 9.639], [4.648, 8.288, 9.371], [9.515, 2.571, 6.227], [1.108, 11.215, 3.854], [8.11, 1.549, 2.633], [0.13, 2.843, 10.916], [3.009, 6.576, 6.183], [0.551, 2.812, 7.912], [9.415, 0.508, 7.993], [11.059, 9.183, 9.817], [4.644, 6.739, 11.342], [4.042, 9.424, 0.93], [6.878, 4.424, 2.319], [6.925, 2.816, 4.65], [2.602, 3.214, 2.688], [7.148, 10.511, 4.122], [0.142, 1.919, 2.053], [9.894, 9.628, 3.58], [7.479, 6.925, 2.58], [9.122, 5.467, 6.486], [4.914, 3.477, 7.012], [0.552, 5.38, 9.084], [9.751, 7.05, 4.311], [5.417, 6.291, 6.8], [5.417, 1.778, 9.532], [3.076, 1.723, 7.738], [7.633, 5.674, 0.062], [4.722, 6.49, 2.617], [2.875, 1.536, 4.961], [8.588, 9.022, 10.54], [6.096, 11.057, 1.431], [7.107, 5.715, 4.954], [1.155, 7.243, 10.818], [10.699, 7.606, 7.27], [5.0, 1.554, 2.856], [9.711, 0.675, 4.446], [5.425, 4.461, 9.771], [1.847, 0.871, 10.365], [0.639, 2.694, 4.767], [4.17, 10.387, 3.603], [8.021, 7.995, 6.12], [1.828, 8.097, 8.216], [6.611, 7.905, 0.424], [9.761, 10.179, 6.233], [1.453, 8.318, 2.393], [9.847, 6.718, 9.909], [1.824, 5.906, 3.03], [5.858, 10.105, 10.318], [6.665, 2.279, 0.701], [10.521, 0.295, 10.934], [7.209, 4.32, 7.183], [4.714, 4.494, 1.018], [7.769, 0.487, 10.106], [10.89, 5.61, 1.483], [7.299, 6.96, 8.735], [8.806, 10.505, 1.394], [7.007, 1.703, 7.487]], "Ta": [[4.167, 11.104, 1.946], [10.193, 0.686, 6.267], [0.183, 7.52, 9.205], [3.519, 1.187, 9.552], [4.143, 4.842, 6.094], [0.62, 0.906, 0.481], [3.498, 7.491, 7.747], [3.326, 4.967, 2.492], [7.451, 6.381, 6.878], [0.412, 9.605, 3.254], [1.567, 1.752, 3.387], [6.545, 2.575, 2.67], [10.035, 8.422, 5.735], [8.291, 3.783, 5.61], [8.13, 7.207, 10.386], [6.493, 3.269, 8.669], [10.087, 9.767, 0.145], [6.136, 6.042, 1.375], [8.584, 11.089, 3.2], [0.856, 6.77, 1.282], [1.822, 2.198, 6.408], [6.231, 0.662, 11.212], [0.983, 3.653, 9.476], [3.874, 5.118, 10.599]]}}, "structure_relaxed_by_dft": {"cubic_cell_side_angstrom": 11.318, "positions_angstrom": {"Ba": [[9.222, 3.55, 0.688], [5.499, 8.299, 4.372], [0.389, 5.435, 5.266], [5.187, 0.724, 5.621]], "Ge": [[5.272, 9.735, 8.525], [8.348, 5.995, 3.741], [7.763, 0.351, 8.366], [5.024, 8.564, 11.104]], "O": [[6.748, 10.346, 7.726], [2.432, 4.0, 6.223], [3.925, 10.882, 8.68], [4.244, 0.736, 11.3], [4.393, 4.343, 4.207], [4.574, 8.946, 6.983], [2.913, 3.394, 9.815], [9.133, 4.378, 3.98], [3.449, 5.936, 8.925], [10.336, 8.57, 1.365], [0.389, 10.522, 1.103], [0.709, 0.523, 6.557], [2.41, 5.163, 0.638], [0.339, 8.534, 4.694], [2.387, 0.671, 1.761], [8.056, 3.261, 9.613], [4.628, 8.225, 9.324], [9.495, 2.577, 6.299], [0.744, 11.074, 3.599], [8.039, 1.656, 2.708], [0.179, 2.957, 10.801], [3.022, 6.496, 6.111], [0.576, 2.826, 7.797], [9.447, 0.514, 8.035], [10.993, 9.197, 9.802], [4.58, 6.692, 0.009], [3.974, 9.373, 0.943], [6.916, 4.472, 2.371], [6.842, 2.807, 4.712], [2.509, 3.103, 2.718], [6.957, 10.57, 4.192], [0.085, 1.947, 1.957], [9.586, 9.551, 3.67], [7.431, 6.951, 2.598], [9.105, 5.476, 6.467], [4.931, 3.493, 7.053], [0.615, 5.435, 8.955], [9.702, 6.96, 4.259], [5.399, 6.27, 6.78], [5.45, 1.77, 9.515], [3.139, 1.709, 7.622], [7.607, 5.646, 0.074], [4.702, 6.408, 2.649], [2.769, 1.359, 4.85], [8.505, 9.023, 10.51], [6.06, 10.954, 1.47], [7.061, 5.662, 4.955], [1.099, 7.217, 10.815], [10.699, 7.635, 7.207], [4.948, 1.531, 2.845], [9.555, 0.716, 4.514], [5.512, 4.439, 9.767], [1.837, 0.934, 10.193], [0.544, 2.574, 4.782], [4.069, 10.33, 3.614], [7.98, 7.993, 6.041], [1.869, 8.051, 8.194], [6.553, 7.877, 0.449], [9.754, 10.149, 6.253], [1.402, 8.153, 2.269], [9.802, 6.739, 9.845], [1.914, 5.761, 3.029], [5.82, 10.047, 10.288], [6.621, 2.271, 0.759], [10.375, 0.492, 10.843], [7.216, 4.338, 7.206], [4.755, 4.402, 1.047], [7.755, 0.452, 10.1], [10.813, 5.67, 1.456], [7.252, 6.979, 8.7], [8.778, 10.752, 1.412], [7.016, 1.671, 7.464]], "Ta": [[4.122, 11.07, 1.966], [10.202, 0.695, 6.3], [0.176, 7.551, 9.138], [3.553, 1.208, 9.459], [4.193, 4.782, 6.023], [0.629, 0.983, 0.379], [3.526, 7.426, 7.681], [3.383, 4.734, 2.518], [7.442, 6.383, 6.844], [0.117, 9.379, 2.909], [1.412, 1.573, 3.362], [6.465, 2.635, 2.739], [9.977, 8.417, 5.63], [8.266, 3.748, 5.626], [8.079, 7.182, 10.355], [6.561, 3.234, 8.66], [9.928, 9.929, 0.1], [6.111, 6.051, 1.41], [8.432, 11.1, 3.28], [1.049, 6.525, 1.267], [1.818, 2.13, 6.328], [6.217, 0.653, 11.207], [1.038, 3.701, 9.346], [3.928, 5.046, 10.528]]}}, "run_times": ["melt and quench on the learned potential PET-MAD-S 1.6, 6 runs (97 to 104 atoms): 4,329 to 4,687 s each on 4 vCPUs (Intel Xeon).", "r²SCAN+rVV10 relaxation in VASP, 6 runs (97 to 104 atoms): 1,184 to 5,778 s each on 16 vCPUs (AMD EPYC, Intel Xeon).", "r²SCAN response to a field in VASP, 4 runs (97 to 104 atoms): 1,395 to 4,440 s each on 16 vCPUs (AMD EPYC, Intel Xeon).", "r²SCAN response to a field in VASP (again, by damped steps, as the Born charges had missed their sum rule), 2 runs (101 to 104 atoms): 2,124 to 7,135 s each on 16 vCPUs (AMD EPYC, Intel Xeon).", "r²SCAN+rVV10 force constants in VASP, 4 runs (97 to 104 atoms): 925 to 2,345 s each on 16 vCPUs (AMD EPYC, Intel Xeon).", "r²SCAN+rVV10 elastic constants in VASP, 6 runs (97 to 104 atoms): 1,489 to 9,621 s each on 16 vCPUs (AMD EPYC, Intel Xeon).", "HSE06 levels in VASP, 4 runs (97 to 104 atoms): 309 to 709 s each on 16 vCPUs (AMD EPYC).", "r²SCAN optical spectrum in VASP, 4 runs (97 to 104 atoms): 791 to 2,397 s each on 16 vCPUs (AMD EPYC, Intel Xeon)."]}